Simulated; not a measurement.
{"formula": "GeSF2", "space_group": "Pnna", "property": "pair of antisites", "of": {"defect": "F and S on each other's sites", "charge": 0}, "method": {"name": "r²SCAN+rVV10 supercell, relaxed in a fixed cell", "program": "dft", "known_error": "It wasn't checked against measurement; in our tests larger cells changed it by up to 0.52 eV, and may change it by more where the two atoms aren't neighbours or leave their sites."}, "notes": ["Only the neutral defect was calculated, though in a crystal with a gap a charged one may cost less.", "The remaining notes are on the crystal's structure and ground state.", "The gap of a halide in r²SCAN+rVV10 is typically 25 to 35% too narrow, by our tests."], "structure": {"cell": {"a": 5.794, "b": 4.618, "c": 10.921}, "sites": [["Ge", "4c", 0.25, 0, 0.143], ["S", "4d", -0.0038, 0.25, 0.25], ["F", "8e", 0.0963, 0.7285, 0.4501]], "relaxed_in": "r²SCAN+rVV10", "starting_structure": "a calculated one from the Alexandria database"}, "values": {"energy_to_exchange_two_nearby_atoms_eV": null}, "ground_state": {"method": "r²SCAN+rVV10", "program": "dft", "energy_above_hull_meV_per_atom": 31, "magnetic_order": "none"}, "notes_on_the_results": {"notes": ["Its energy isn't settled. Of the 25 atoms over 5.1 Å away, it moves 8 by more than the 0.5 Å that is allowed. The largest such move is F's 0.77 Å, so the supercell may be too small for it, or the crystal unstable. The crystal itself has a lower form, into which the defect lets it relax. With both atoms back on their own sites, the supercell of 64 atoms relaxes to 5 meV per atom under the crystal, or 0.32 eV in all. There F has moved furthest, by 0.71 Å, and to within 0.1 Å the space group is Pna2_1. In a supercell of 64 atoms that repeats every 10.9 Å, the calculation gave 0.49 eV for the exchange of F–S (3.32 Å). The swap is set against the supercell relaxed without it, which lies 0.32 eV under the undistorted crystal. A lone swap's energy in this crystal may be very different, so nothing here counts as a value. A learned potential (PET-OMat) finds the crystal itself ready to distort, as DFT does, so DFT started from the undistorted crystal. Other minima weren't looked for, and one may be lower."]}, "run_times": {"this_property": ["The learned potential PET-OMat, relaxations of a supercell with an antisite pair (64 atoms, 4 defect positions): 77 s on 16 vCPUs (AMD EPYC).", "r²SCAN+rVV10 relaxation in a fixed cell, 5 runs (64 atoms, 6 k-points): from 33 s (8 steps) to 67 s (14 steps) on 16 vCPUs (AMD EPYC), summing to 4.7 min.", "r²SCAN+rVV10 single point, 10 runs (64 atoms): from 23 s to 31 s (both of those: 6 k-points, spin-polarised) on 16 vCPUs (AMD EPYC), summing to 4.5 min.", "r²SCAN+rVV10 single point, 2 runs (16 atoms): 10 s (24 k-points) and 14 s (64 k-points) on 4 vCPUs (AMD EPYC).", "Together these used 2.8 vCPU-hours.", "Its runs, timed or not, include those on the perfect crystal."]}}